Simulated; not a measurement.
{"formula": "PbFe2(AsO4)2(OH)2", "space_group": "C2/m", "property": "electronic permittivity and Born charges", "method": {"name": "HSE06 perturbation theory, with the ions held, on the structure from r²SCAN+U (U = 2.5 eV on Fe), in its magnetic order", "program": "dft", "known_error": "In our tests of HSE06 on 15 magnetic insulators, beside four in which it gave no value or didn't finish, the electronic permittivity was typically 6% from the measured one, and no crystal's mean error was much over 10%, except in two compounds of Eu, whose values were 20 and 51% too high, but no tested crystal was molecular or hydrogen-bonded."}, "notes": ["The indices and the reflectance, at normal incidence, hold well below the gap and above the vibrations, and the polarisability is by Clausius and Mossotti's relation. A single permittivity is a mean over directions, and the single index and the reflectance follow from the mean electronic permittivity. The principal indices are listed lowest first, and the birefringence is their spread.", "Tensors have x along a and y in the plane of a and b, and a Born tensor is that of the atom at its site's listed position, with a row for each direction of the field. An element's sites are numbered in the structure's order.", "The structure's stability wasn't tested in HSE06.", "The values leave out spin–orbit coupling.", "The remaining notes are on the crystal's structure and ground state.", "In our tests on oxides, the gap in r²SCAN with a U missed measured ones by 0.5 eV on average, and was about as often too wide as too narrow.", "r²SCAN+U can choose the wrong magnetic order, or give one to a crystal that really has none."], "structure": {"cell": {"a": 9.109, "b": 6.23, "c": 7.624, "beta": 114.01}, "sites": [["Pb", "2a", 0, 0, 0], ["Fe", "4f", 0.25, 0.25, 0.5], ["H", "4i", 0.2156, 0, 0.7383], ["As", "4i", 0.4194, 0, 0.2155], ["O", "4i", 0.1776, 0, 0.5983], ["O", "4i", 0.283, 0, 0.991], ["O", "4i", 0.3121, 0, 0.3591], ["O", "8j", 0.0353, 0.2761, 0.269]], "relaxed_in": "r²SCAN+U (U = 2.5 eV on Fe)", "starting_structure": "a measured one from the Crystallography Open Database"}, "values": {"electronic_permittivity": 3.94, "refractive_index": 1.99, "principal_refractive_indices": [1.926, 2.006, 2.024], "birefringence": 0.098, "reflectance_below_the_gap": 0.109, "electronic_polarisability_Å3_per_formula_unit": 23.4, "electronic_permittivity_tensor": [[3.8, 0, 0.14], [0, 4.1, 0], [0.14, 0, 3.93]], "born_charges_e": [{"site": "Pb", "mean": 3.44, "tensor": [[3.64, 0, -0.4], [0, 3.24, 0], [0.02, 0, 3.45]]}, {"site": "Fe", "mean": 3.83, "tensor": [[3.29, -0.59, 0.62], [0.01, 4.48, -0.67], [0.32, 0.03, 3.72]]}, {"site": "H", "mean": 0.67, "tensor": [[0.42, 0, -0.3], [0, 0.27, 0], [-0.08, 0, 1.33]]}, {"site": "As", "mean": 3.85, "tensor": [[4.31, 0, 0.3], [0, 3.74, 0], [-0.03, 0, 3.5]]}, {"site": "O1", "mean": -1.83, "tensor": [[-1.27, 0, 0.35], [0, -2.52, 0], [0.37, 0, -1.69]]}, {"site": "O2", "mean": -1.88, "tensor": [[-2.26, 0, -0.31], [0, -1.13, 0], [-0.49, 0, -2.25]]}, {"site": "O3", "mean": -2.19, "tensor": [[-2.49, 0, 0.79], [0, -1.93, 0], [0.78, 0, -2.15]]}, {"site": "O4", "mean": -2.09, "tensor": [[-1.91, 0.78, -0.63], [0.75, -2.26, -0.11], [-0.44, -0.18, -2.09]]}]}, "measured": ["Measured on PbFe2(AsO4)2(OH)2 (carminite, Cccm): refractive index 2.07 (at 589 nm, middle principal value).", "Measured on PbFe2(AsO4)2(OH)2 (carminite, Cccm): refractive index 2.05 (at 589 nm, middle principal value).", "Measured on PbFe2(AsO4)2(OH)2 (carminite, Cccm): refractive index 2.08 (at 589 nm, greatest principal value).", "Measured on PbFe2(AsO4)2(OH)2 (carminite, Cccm): size of the birefringence 0.01 (single crystal, at 589 nm)."], "ground_state": {"method": "r²SCAN+U", "program": "dft", "energy_above_hull_meV_per_atom": 6, "magnetic_order": "antiferromagnetic"}, "run_times": {"this_property": ["HSE06 single point (34 atoms, 18 k-points, spin-polarised): 2.2 min on 16 vCPUs (Intel Xeon).", "HSE06 DFPT permittivity and Born charges with their ground state (34 atoms, 18 k-points, further k-points of its own for the field's response, spin-polarised): 9.8 min on 32 vCPUs (Intel Xeon).", "Together these used 5.8 vCPU-hours."]}}